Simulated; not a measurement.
{"formula": "CaCuF4", "space_group": "I4_1/a", "property": "magnetic ordering temperature, exchange couplings and magnons", "method": {"name": "r²SCAN+U (U = 3 eV on Cu) fit to collinear orders' energies, with a classical Monte Carlo", "program": "The DFT code and UppASD 6.0.2", "known_error": "Our tests had too few crystals with such spins to give its error."}, "notes": ["The couplings are from the energies of collinear orders, with the relaxed crystal held. 12 runs were made, in cells of up to 24 atoms. The k-meshes have 32 to 75 points.", "The Curie–Weiss temperature is much rougher than an ordering temperature, and can have the wrong sign where couplings compete.", "With the same couplings, quantum spins S would have mean-field and Curie–Weiss temperatures (S + 1)/S times as large as these classical ones.", "With a U the couplings and magnons may still be too strong. Classical spins order too low, which can hide that in the temperature.", "The remaining notes are on the crystal's structure and ground state.", "In our tests on five chlorides and bromides, the gap in r²SCAN with a U was up to 1.5 eV too narrow. We have tested no fluoride, whose gap may be several eV too narrow.", "r²SCAN+U can choose the wrong magnetic order, or give one to a crystal that really has none."], "values": {"neel_temperature_K": null}, "structure": {"origin_choice": 2, "cell": {"a": 5.404, "c": 10.5}, "sites": [["Ca", "4a", 0, 0.25, 0.125], ["Cu", "4b", 0, 0.25, 0.625], ["F", "16f", 0.1543, 0.0392, 0.3106]], "relaxed_in": "r²SCAN+U (U = 3 eV on Cu)", "starting_structure": "a calculated one from the Alexandria database"}, "ground_state": {"method": "r²SCAN+U", "program": "dft", "energy_above_hull_meV_per_atom": 72, "magnetic_order": "antiferromagnetic"}, "notes_on_the_results": {"notes": ["Without a U, this fit gave KCuF₃ five times its measured temperature, so with spins on Cu none of the figures below is given as a value.", "They are fitted to E = −Σ J e·e over pairs of unit vectors, so a positive J favours parallel spins. There are 5 couplings, out to 7.6 Å, which take in those of longer bonds. The fit has no separate term for one bond within that reach, at 6.59 Å, so its coupling is either missing or taken in by others. The fit misses the energies by 0.00 meV per spin, where those energies span 0.76 meV per spin. The spins are Cu 1.0 μB, by the orders' net moments.", "The chief couplings in meV, each with the first atom's number of such neighbours and how their spins lie: Cu–Cu 0.00 (4 at 3.77 Å, opposed), 0.00 (4 at 5.40 Å, parallel), 0.00 (8 at 6.49 Å, parallel), −0.19 (4 at 6.59 Å, opposed), 0.00 (4 at 7.64 Å, parallel).", "All of one atom's couplings add up to: Cu +0.76 meV. In such a sum each counts as positive where it favours this order. In the model, parallel spins lie 0.76 meV per spin above this order, with the structure held.", "In the model this order is stable against every small turn, so no spiral, canting or other order lies lower.", "In a classical Monte Carlo (UppASD) it orders at 2.0 K, against 3.0 K in mean field. The Curie–Weiss temperature is −2.9 K for these classical spins.", "Magnons, by UppASD's linear spin-wave theory without anisotropy: their band is 1.6 meV wide, and long waves travel at 0.98 km/s in the fastest direction and 0.60 in the slowest.", "The remaining notes are on the crystal's structure and ground state.", "The crystal lies 72 meV per atom above another structure of this formula, a measured one (COD 1534090) in space group I4/mcm."]}, "run_times": {"this_property": ["r²SCAN+U single point, 4 runs (spin-polarised): from 8 s (12 atoms, 75 k-points) to 25 s (24 atoms, 36 k-points) on 4 vCPUs (AMD EPYC), summing to 62 s.", "r²SCAN+U single point, 8 runs (24 atoms, spin-polarised): from 7 s to 21 s (both of those: 36 k-points) on 16 vCPUs, summing to 93 s.", "UppASD, classical Heisenberg Monte Carlo temperature scan with the model's ground state and spin waves (2 spins and 24 couplings per cell, supercells of some thousands of spins): 18 s on 16 vCPUs (Intel Xeon).", "Together these used 34 vCPU-minutes."]}}